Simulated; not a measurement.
{"film": "amorphous In₂O₃", "guest": "Pt", "charge": "+2", "method": "Plane-wave PAW DFT in our DFT code, at Γ, in fixed periodic cells with one added atom of the guest. Many starts were proposed by a learned potential, and r²SCAN found every structure here, with a cutoff of 330 eV, coarse grids and a held total spin. Energies are single points at those structures, with a free spin and the program's search for lower electronic states, in r²SCAN, r²SCAN+rVV10 and PBEsol at 570 eV, and in HSE06 and DD-PBE0 at 510 eV. (The cutoffs are smooth, and the program's warnings quote their upper ends, 10% higher.) Another method may prefer another site, spin or path than r²SCAN's. DD-PBE0 is PBE0 with 1/ε∞ of exact exchange, here 0.23. A full shell with a wide gap was tested for a magnetic state only in r²SCAN. There is no spin–orbit coupling, and no thermal or zero-point term. A cell's highest filled and lowest empty Kohn–Sham levels are given where they lie at the guest, shifted for its images, which can put them outside the gap.", "cells": "The film is modelled by 6 periodic cells, with no surface, which were chosen from 8 for a low energy and a wide gap. First the learned potential PET-MAD-S 1.6 quenched them from the melt at a median rate of about 60 K/ps, with springs to keep hot anions from pairing. r²SCAN, in an earlier build of our DFT code, then aged each by keeping whichever of over 100 local disturbances lowered it, and r²SCAN+rVV10 relaxed it to zero stress. This record uses 2 of them.", "check_against_measurements": "This film and charge haven't been checked. In the method's main check, which it missed, singly charged ions' barriers in SiO₂ and As₂Se₃ were about a quarter too low. Six looser comparisons were from 56% too low to 31% too high, and four disputed or doubtful measurements were missed by factors of 2 to 9.", "known_errors": "Cells' barriers scatter by a median 21% of their mean. A missed chain leaves a barrier too high, and a missed site too low. Searched twice as hard from another seed, 11 barriers under 2.8 eV moved by a mean of 7% (37% at worst). Higher ones are usually too high: 11 moved by a mean of 12% (39% at worst), mostly downwards. The RPA, at r²SCAN's structures, differed from 113 full shells' barriers by a mean of 4%, and VASP's r²SCAN from 14 barriers by 1%. In cells four times as large, 9 barriers at charge +1 moved by a mean of 1.4%, and 3 other saddles weren't found again. Real films have rarer and deeper traps, and other defects, than a few small cells do.", "film_alone": {"atoms_in_a_cell": {"In": 42, "O": 63}, "density_g_per_cm3": 7.13, "r²SCAN_permittivity_at_Γ_as_a_median_of_three_cells": {"static": 15.25, "optical": 4.4}, "gap_at_Γ_eV": {"r²SCAN": 1.14, "r²SCAN+rVV10": 1.1, "PBEsol": 0.56, "HSE06": 2.1, "DD-PBE0": 2.64}}, "definitions": "A cell's barrier is the highest top on the lowest chain of hops found that takes the guest from its lowest site to a site at least 10 Å away, and counts from the lowest site. The search, in r²SCAN, pulled the guest from the low sites in many directions, ran elastic bands between some of them, converged the saddles that mattered, and relaxed to both sides of each. The other methods were run only at the first site and r²SCAN's one or two highest tops, so they can miss their own highest. It's that atom's own barrier, with no field and no other defect. The charge is the whole cell's, and the barrier has no correction for its images. The film's strain energy is that of its atoms as they stand, with the guest taken away, over the untouched film. Its lasting change compares the last site with the first, each emptied and relaxed. Two of the film's atoms count as bonded up to 0.33 Å over their covalent radii's sum, unless both are Si, Ge, B or P and they share two or more N, O or C neighbours. A bond is listed as broken or made only if their distance also changes by over 0.5 Å, and a metal's contacts with metals, Si or Ge aren't listed.", "methods_spread_percent_of_r²SCAN's": 9, "methods_agree_on_the_cells'_order": true, "rates": {"about": "log₁₀ of the rate a second of such a move, from each method's mean barrier, with an assumed prefactor of 10¹³ a second, no field, and the film and the charge unchanged. An error of 0.2 eV is 1.5 powers of ten at 400 °C.", "100 °C": {"r²SCAN": -25.0, "r²SCAN+rVV10": -25.0, "PBEsol": -26.2, "HSE06": -28.2, "DD-PBE0": -28.1, "r²SCAN's_slowest_and_fastest_cells": [-30.8, -19.0]}, "400 °C": {"r²SCAN": -8.0, "r²SCAN+rVV10": -8.0, "PBEsol": -8.7, "HSE06": -9.8, "DD-PBE0": -9.8, "r²SCAN's_slowest_and_fastest_cells": [-11.3, -4.7]}}, "by_cell": {"cell 1": {"search": "13 paths that a learned potential proposed, 449 pulls and 25 bands met 239 sites and 82 converged saddles, in 16,604 force calls, of which the last 3,958 gained little or nothing.", "r²SCAN": {"lowest_site": {"film's_bonds_changed": {"broken": {"In–O": 6}, "made": {"In–O": 2}}, "neighbours_Å": "O 2.00, O 2.02, O 2.05, O 2.05, In 2.72, In 2.89", "guest's_Bader_charge_e": 0.79, "cell's_moment_μB": 0, "highest_filled_level": {"over_the_film's_valence_edge_eV": 0.36, "share_on_the_guest": 0.45}, "film's_strain_energy_eV": 4.38}, "highest_top": {"distance_from_the_lowest_site_Å": 1.8, "film's_bonds_changed_since_then": {"broken": {"In–O": 3}, "made": {"In–O": 6}}, "neighbours_Å": "O 2.00, O 2.00, O 2.04, O 2.54, In 2.65", "guest's_Bader_charge_e": 0.69, "cell's_moment_μB": 0, "highest_filled_level": {"over_the_film's_valence_edge_eV": 0.08, "share_on_the_guest": 0.49}, "film's_strain_energy_eV": 3.99, "atoms_within_3.6_Å_of_the_guest_xyz": "O -1.44 0.64 -1.23; O 1.33 -0.79 1.27; O 0.97 -0.19 -1.79; O 0.08 1.72 1.87; In -1.67 0.18 2.05; O -1.44 -1.79 1.61; In 2.17 -1.71 -0.50; In 0.30 1.87 -2.17; O 1.54 2.53 -0.49; In 2.56 0.97 1.66; In -2.00 -0.84 -2.57; O 0.65 -3.39 -0.27; In -1.41 -3.18 0.04; O 3.49 -0.07 -0.07; O -2.75 1.74 1.45; In -0.01 3.52 0.63; O -1.27 3.19 -1.02"}, "hops": [{"top_eV": 2.31, "neighbours_at_the_top_Å": "O 2.01, O 2.04, O 2.07, O 2.30, O 2.33, In 2.63, In 2.79, In 2.86", "next_site_eV": 0.85, "neighbours_there_Å": "O 1.95, O 2.03, O 2.05, O 2.06, In 2.55, In 2.63", "guest_moves_Å": 1.8, "film's_largest_move_Å": 1.6, "lesser_sites_passed": 1}, {"top_eV": 2.37, "neighbours_at_the_top_Å": "O 2.00, O 2.00, O 2.04, O 2.54, In 2.65", "next_site_eV": 0.78, "neighbours_there_Å": "O 1.99, O 2.04, O 2.04, O 2.05, In 2.60", "guest_moves_Å": 2.2, "film's_largest_move_Å": 1.0, "lesser_sites_passed": 2}, {"top_eV": 2.31, "next_site_eV": 0.68, "neighbours_there_Å": "O 1.97, O 2.02, O 2.04, O 2.22, O 2.62, In 2.63", "guest_moves_Å": 2.7, "film's_largest_move_Å": 1.1, "lesser_sites_passed": 5}, {"top_eV": 2.35, "neighbours_at_the_top_Å": "O 1.93, O 1.95, O 2.05, O 2.30, In 2.50, In 2.61", "next_site_eV": 0.44, "neighbours_there_Å": "O 1.93, O 1.97, O 2.00, O 2.09, O 2.10, O 2.17, In 2.64", "guest_moves_Å": 2.4, "film's_largest_move_Å": 2.0, "lesser_sites_passed": 3}, {"top_eV": 1.97, "neighbours_at_the_top_Å": "O 1.97, O 1.98, O 2.00, O 2.35, In 2.64", "next_site_eV": 0.25, "guest_moves_Å": 3.3, "film's_largest_move_Å": 1.8, "lesser_sites_passed": 3}, {"top_eV": 1.4, "neighbours_at_the_top_Å": "O 2.00, O 2.00, O 2.01, In 2.60, In 2.67", "next_site_eV": 1.1, "neighbours_there_Å": "O 2.01, O 2.03, O 2.06, O 2.12, In 2.64, In 2.65", "guest_moves_Å": 1.6, "film's_largest_move_Å": 0.8, "lesser_sites_passed": 1}], "film's_bonds_changed_at_the_end": {"broken": {"In–O": 5}, "made": {"In–O": 9}}, "lasting_change_in_the_film_eV": 0.0}}}, "doubts": ["Some of these results are doubtful; see the notes after them."], "notes_on_the_results": {"doubts": ["At the lowest site in cell 2, in r²SCAN, r²SCAN+rVV10, PBEsol, HSE06 and DD-PBE0, an electron lies in the film, away from the guest.", "At the lowest site in cell 2, the program questions the state or energy in HSE06 and DD-PBE0 (gap_may_close).", "At the highest top in cell 2, in r²SCAN, r²SCAN+rVV10, PBEsol, HSE06 and DD-PBE0, an electron lies in the film, away from the guest.", "At the highest top in cell 2, the program questions the state or energy in HSE06 and DD-PBE0 (gap_may_close).", "The search in cell 2 was still finding lower chains or sites near its end."]}, "run_times": ["further relaxations at one charge, in r²SCAN at the searches' cutoff, in our DFT code, 2 runs (106 atoms): 101 to 122 s each on one H100.", "a stretch of the search for hops, in r²SCAN at the searches' cutoff, in our DFT code, 6 runs (106 atoms): 444 to 2,929 s each on one H100.", "searches for saddles and their ends with a learned potential, and not DFT, 4 runs (106 atoms): 410 to 439 s each on one shared H100.", "saddles from proposed paths, in r²SCAN at the searches' cutoff, in our DFT code, 2 runs (106 atoms): 288 to 289 s each on one H100.", "bands that could complete a lower chain, in r²SCAN at the searches' cutoff, in our DFT code (106 atoms): 64 s on one H100.", "single points in r²SCAN, with the search for lower states, in our DFT code, 7 runs (105 to 106 atoms): 212 to 1,420 s each on 8 vCPUs (AMD EPYC 9755).", "single points in r²SCAN, then r²SCAN+rVV10, then PBEsol, with the search for lower states, in our DFT code, 6 runs (106 atoms): 242 to 467 s each on 8 vCPUs (AMD EPYC 9755).", "single points in HSE06, then DD-PBE0, with the search for lower states, in our DFT code, 6 runs (106 atoms): 30 to 92 s each on one H100.", "relaxations of the film with the guest taken out, in r²SCAN at the searches' cutoff, in our DFT code, 2 runs (105 atoms): 435 to 513 s each on 4 vCPUs (AMD EPYC 9755)."]}